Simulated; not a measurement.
{"formula": "Y3Zn3Si", "space_group": "Imm2", "property": "Bader charges", "method": {"name": "r²SCAN, with Bader's analysis of the density", "program": "our DFT code", "known_error": "In our tests on over 100 crystals, our DFT code's and VASP's mean charges of an element differed by 0.01 e in the median, and by about 0.3 e at most, in perchlorates, where our DFT code's match a calculation with all the electrons."}, "notes": ["Sites are numbered by element in the order of the structure's list, and are given only where an element's atoms differ by 0.05 e or more.", "A Bader charge is not an oxidation state: in a salt it's usually smaller, and in an alloy it also counts how the atoms share the space.", "Our own script averages the atoms' charges, and gives any maximum of the density on a bond between two like atoms of a non-metal or metalloid to those atoms.", "Electrons between the atoms, as in an electride, count as an atom's unless the density has a maximum there.", "The remaining notes are on the crystal's structure and ground state.", "r²SCAN can give a metal moments that are too large, or that the real one lacks, and can choose the wrong order."], "caution": "The crystal's structure or ground state is in some doubt; see the notes after the results.", "structure": {"cell": {"a": 4.022, "b": 4.093, "c": 18.699}, "sites": [["Y", "2a", 0, 0, 0], ["Y", "2a", 0, 0, 0.3744], ["Y", "2b", 0, 0.5, 0.1789], ["Zn", "2a", 0, 0, 0.5463], ["Zn", "2a", 0, 0, 0.8248], ["Zn", "2b", 0, 0.5, 0.7486], ["Si", "2b", 0, 0.5, 0.6203]], "relaxed_in": "r²SCAN", "starting_structure": "a calculated one from the Alexandria database"}, "values": {"mean_charges_e": {"Y": 1.56, "Zn": -1.12, "Si": -1.32}, "charges_of_unlike_sites_e": {"Y1": 1.51, "Y2": 1.49, "Y3": 1.68, "Zn1": -1.22, "Zn2": -1.36, "Zn3": -0.78}, "mean_basin_volumes_Å3": {"Y": 18.0, "Zn": 25.1, "Si": 24.6}}, "ground_state": {"method": "r²SCAN", "program": "our DFT code", "energy_above_hull_meV_per_atom": 64, "magnetic_order": "ferromagnetic", "kind_of_order_is_decided_in_this_method": false}, "notes_on_the_results": {"notes": ["The remaining notes are on the crystal's structure and ground state.", "The magnetic order is undecided, since a rougher run with opposed spins, which are slight within the atomic spheres, ended near or below parallel spins and wasn't followed up."]}, "run_times": {"this_property": ["Our DFT code, r²SCAN single point with Bader charges (7 atoms, 576 k-points, spin-polarised): 42 s on 16 vCPUs (AMD EPYC)."]}}